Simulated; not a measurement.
{"formula": "Zr5Au3B", "space_group": "P6_3/mcm", "property": "optical response and colour of a metal", "method": {"name": "r²SCAN", "program": "dft", "known_error": "In our tests on 21 metals, its reflectance near 633 nm missed the measured one by 4 percentage points in the median, but by 19 to 28 in copper, TiN and AuAl₂, and in an earlier test by 38 in VN."}, "notes": ["The spectrum is that of independent particles, without local fields or spin–orbit coupling. The free electrons' damping isn't calculated, but taken as 0.1 eV. The transitions between bands are smeared by 0.1 eV, and their lifetimes, which would smooth peaks and dips, are left out.", "A reflectance is a flat surface's at normal incidence, and the colour is that of its mirror reflection in daylight. They and ε are means over polarisations. The film is free-standing and has that mean ε, and the sunlight is AM1.5G. The sphere is far smaller than the wavelength, and a value for a range is a mean over photon energy. The dip is the lowest clear local minimum from 390 to 750 nm, and its place is only rough.", "r²SCAN puts the filled d bands of Au too high, so any transitions from them begin too low, in a true metal by some tenths of an eV.", "The lowest plasmon is taken as the first energy at which ε₁ rises through zero with an ε₂ under 2, or under 5 if that zero is sharp. The strongest peak of energy loss can lie far higher. Over 8 eV ε₁ often grazes zero, so the plasmon can be many eV wide, and another zero could have counted. Its energy hasn't been tested against measurement."], "structure": {"cell": {"a": 8.481, "c": 5.447}, "sites": [["Zr", "4d", "1/3", "2/3", 0], ["Zr", "6g", 0.234, 0, 0.25], ["Au", "6g", 0.5944, 0, 0.25], ["B", "2b", 0, 0, 0]], "relaxed_in": "r²SCAN", "starting_structure": "a guess, made by putting other elements into another crystal's structure, and relaxing or resizing it with learned potentials"}, "values": {"unscreened_plasma_energy_of_free_electrons_eV": 2.12, "least_unscreened_plasma_energy_over_polarisations_eV": 1.31, "polarisation_of_plasmon_and_onset": "along c", "lowest_plasmon_eV": 14.9, "interband_onset_eV": null, "reflectance_percent": {"450 nm": 51, "550 nm": 57, "633 nm": 64, "650 nm": 64}, "permittivity_at_633_nm": {"ε1": -8.0, "ε2": 27}, "dip_in_reflectance": {"wavelength_nm": 410, "reflectance_percent": 41}, "interband_ε2": {"0.5 eV": 70, "0.75 eV": 41, "1 eV": 32, "1.25 eV": 29, "1.5 eV": 32, "2 eV": 25, "3 eV": 11, "5 eV": 10}, "plasmonic_quality_−ε1/ε2_at_633_nm": 0.29, "colour_CIELAB": {"L*": 80, "a*": 4, "b*": 8, "C*": 9}, "sunlight_absorbed_by_an_opaque_piece_percent": 42, "daylight_through_a_10_nm_film_percent": 24, "width_of_hyperbolic_range_eV": 0.0, "absorption_of_a_small_sphere_in_water_um2_per_um3": {"400 to 700 nm": 17, "700 to 1350 nm": 4.0}, "mean_interband_ε2_from_800_to_2500_nm": 37}, "ground_state": {"method": "r²SCAN", "program": "dft", "energy_above_hull_meV_per_atom": 0, "magnetic_order": "none"}, "notes_on_the_results": {"notes": ["The free electrons' plasma energy is 2.12 eV (1.3 across c and 3.2 along c). The plasmon is given for light polarised along c, where the crystal conducts best. That polarisation's ε₁ first rises through zero at 1.28 eV, but with an ε₂ of 28 that is too damped to count as a plasmon. The lowest zero that is sharp, or has little loss, is the plasmon at 14.90 eV.", "For light polarised along c, the ε₂ of the transitions between bands is already over 1 at 0.3 eV, the lowest energy that is looked at, so no onset is given. A clear window, in which it stays under 1 just above the plasmon, is looked for only where the plasmon lies under 5 eV.", "Between 0.5 and 5 eV, a small sphere of it in water absorbs with its most prominent peak at 2.92 eV, where its cross-section for each volume is 28 μm² per μm³ and ε is −0.74 + 8.4i for the polarisation that absorbs most. By 5 eV that cross-section has risen further, to 44. The sphere's plasmon needs ε₁ near −3.5 and a small ε₂.", "From 2.96 eV to 4.28 eV, ε₁ is negative for one polarisation and positive for another, and that is the widest of several such stretches. But to count as hyperbolic it has to be larger in size than ε₂ in both, and no such range is 0.05 eV wide. Within that stretch it comes nearest at 3.24 eV, where ε is 2.6 + 10i across c and −4.5 + 17i along c."]}, "run_times": {"this_property": ["r²SCAN single point with independent-particle optics (18 atoms, 200 k-points, 271 bands, k·p interpolation between the k-points): 3.2 min on 4 vCPUs (Intel Xeon)."]}}